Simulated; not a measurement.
{"formula": "ScHf2Cu4Si4", "space_group": "Immm", "property": "relaxed structure and formation energy", "method": {"name": "r²SCAN", "program": "dft", "known_error": "On alloys and other crystals with few anions or none in our tests, it missed measured formation enthalpies by 0.05 eV per atom and volumes by 1.5% on average. Its competing phases and elements may have used any of our builds. Put on one zero, their energies agreed within 0.13 meV per atom in nine of ten, but about one magnetic run in fifty ended in another state."}, "notes": ["A learned potential took the relaxation's first steps, and DFT finished it. No distortion of lower symmetry was looked for, except any that an order of spins or orbitals brings, so the crystal may be unstable against one.", "The values with spin–orbit coupling rest on a further run, with no atom moved. All the others leave it out.", "The hull is built from a list of measured and predicted phases of these elements, in the same method. Most of those were relaxed by a learned potential and then loosely by DFT, which in a few left the potential's cell as it was.", "In our tests the cohesive energies of 22 transition metals missed by 0.4 eV per atom on average, and a compound carries its elements' errors in proportion.", "The states at the Fermi level are averaged over about 0.1 eV.", "A label such as Si1 counts that element's sites, in the structure's order.", "The formation energy is relative to hcp Sc (ferromagnetic in r²SCAN, unlike the real metal; the moments lower that metal by about 40 meV per Sc atom), hcp Hf, fcc Cu and diamond Si.", "Our list of phases has no other structure of this formula, so none was compared."], "values": {"formation_energy_eV_per_atom": -0.575, "energy_above_hull_meV_per_atom": 13, "cohesive_energy_eV_per_atom": 5.21, "band_gap_eV": 0.0, "states_at_fermi_level_per_eV_per_atom": 0.32, "unenhanced_sommerfeld_coefficient_mJ_per_K2_per_mol_of_atoms": 0.76, "density_g_per_cm3": 7.91, "volume_Å3_per_atom": 14.67, "magnetic_order": "none", "formation_energy_with_spin_orbit_eV_per_atom": -0.574, "band_gap_with_spin_orbit_eV": 0.0, "states_at_fermi_level_with_spin_orbit_per_eV_per_atom": 0.32, "dimensions_of_bonding": 3, "is_polar": false, "nearest_neighbours_Å": {"Cu–Si": 2.34, "Sc–Si": 2.78, "Hf–Si": 2.8}, "neighbours": {"Sc": "6 Si (4 at 2.78 and 2 at 2.80 Å), 8 Cu at 3.21 Å and 4 Hf at 3.57 Å", "Hf": "6 Si (4 at 2.80 and 2 at 2.85 Å), 6 Cu (4 at 2.83 and 2 at 2.92 Å), 1 Hf at 3.21 Å and 2 Sc at 3.57 Å [2 more Si at 3.41 Å]", "Cu": "4 Si (1 at 2.34, 2 at 2.38 and 1 at 2.44 Å), 3 Cu (1 at 2.47 and 2 at 2.91 Å), 3 Hf (2 at 2.83 and 1 at 2.92 Å) and 2 Sc at 3.21 Å", "Si1": "2 Cu at 2.34 Å, 1 Si at 2.42 Å, 2 Sc at 2.78 Å and 4 Hf at 2.80 Å", "Si2": "6 Cu (4 at 2.38 and 2 at 2.44 Å), 1 Sc at 2.80 Å and 2 Hf at 2.85 Å"}, "shortest_distances_of_other_pairs_Å": {"Sc–Sc": 3.91}, "lowest_mixture_of_other_formulas": [{"formula": "HfCuSi", "space_group": "Pnma", "share_of_atoms": 0.545, "formation_energy_eV_per_atom": -0.64, "structure_is_from": "the Materials Project"}, {"formula": "ScCu2Si2", "space_group": "I4/mmm", "share_of_atoms": 0.455, "formation_energy_eV_per_atom": -0.527, "structure_is_from": "the Materials Project"}], "energy_above_that_mixture_meV_per_atom": 13}, "structure": {"cell": {"a": 3.907, "b": 6.377, "c": 12.954}, "sites": [["Sc", "2a", 0, 0, 0], ["Hf", "4j", 0.5, 0, 0.3762], ["Cu", "8l", 0, 0.3063, 0.3285], ["Si", "4h", 0, 0.1899, 0.5], ["Si", "4i", 0, 0, 0.2162]], "relaxed_in": "r²SCAN", "before_relaxation": {"source": "a calculated one from the Open Quantum Materials Database", "space_group": "Immm", "cell": {"a": 3.92, "b": 6.392, "c": 13.013}, "sites": [["Sc", "2a", 0, 0, 0], ["Hf", "4j", 0.5, 0, 0.3764], ["Cu", "8l", 0, 0.306, 0.3294], ["Si", "4h", 0, 0.1892, 0.5], ["Si", "4i", 0, 0, 0.2163]]}}, "notes_on_the_results": {"notes": ["No lower state came from starting with parallel or opposed spins."]}, "run_times": {"relaxation_and_ground_state": ["The learned potential PET-MAD, first guess at the structure, which DFT may not use (11 atoms): 12 s on 4 vCPUs (AMD EPYC).", "r²SCAN single point, 8 runs (11 atoms): from 10 s (240 k-points, light settings) to 16 s (192 k-points, spin-polarised, light settings) on 4 vCPUs (AMD EPYC), summing to 1.7 min.", "r²SCAN single point, 5 runs: from 10 s (22 atoms, 96 k-points, spin-polarised, light settings) to 26 s (22 atoms, 120 k-points, spin-polarised, light settings) on 16 vCPUs (AMD EPYC), summing to 90 s.", "r²SCAN relaxation (11 atoms, 240 k-points, 5 steps): 12 s on 16 vCPUs (AMD EPYC).", "r²SCAN single point with band energies (11 atoms, 288 k-points, bands at 210 k-points): 14 s on 16 vCPUs (AMD EPYC).", "r²SCAN single point with density of states (11 atoms, 135 k-points, 1,080-point k-mesh for the density of states): 11 s on 16 vCPUs (AMD EPYC).", "r²SCAN+SOC single point with density of states (11 atoms, 135 k-points, 1,080-point k-mesh for the density of states): 27 s on 16 vCPUs (AMD EPYC).", "Together these used 49 vCPU-minutes."]}}